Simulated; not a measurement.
{"formula": "Sr2CaGe2", "space_group": "P4/mbm", "property": "plasma frequency and Fermi velocity", "method": {"name": "r²SCAN", "program": "The DFT code and BoltzTraP2 26.3.1", "known_error": "In our tests on 28 metals, its plasma frequencies missed the measured ones by 13% in the median and were mostly too high, most of all in the magnets Fe and FeSn, at 1.7 and 2.6 times the measured."}, "notes": ["BoltzTraP2 interpolated the bands from 80 irreducible k-points. The sums over the Fermi surface are at 300 K, without spin–orbit coupling. The plasma frequency is Drude's, unscreened. All electrons are taken to have one mean free path λ, which isn't calculated. Correlations that make electrons heavier are left out.", "These are the figures of the magnetic order that is given, and can change much with that order."], "caution": "The crystal's structure or ground state is in some doubt; see the notes after the results.", "values": {"plasma_frequency_eV": 1.91, "rms_fermi_velocity_1e5_m_per_s": 2.56, "resistivity_times_mean_free_path_1e-16_ohm_m2": 39.4, "lowest_plasma_frequency_eV": 1.18, "highest_plasma_frequency_eV": 2.85, "resistivity_times_mean_free_path_along_best_axis_1e-16_ohm_m2": 19.7, "resistivity_times_mean_free_path_along_worst_axis_1e-16_ohm_m2": 78.6, "spin_polarisation_of_current_percent": 8}, "structure": {"cell": {"a": 8.059, "c": 4.685}, "sites": [["Sr", "4g", 0.1741, 0.6741, 0], ["Ca", "2b", 0, 0, 0.5], ["Ge", "4h", 0.3875, 0.8875, 0.5]], "relaxed_in": "r²SCAN", "starting_structure": "a calculated one from the Alexandria database"}, "ground_state": {"method": "r²SCAN", "program": "dft", "energy_above_hull_meV_per_atom": 96, "magnetic_order": "ferromagnetic", "kind_of_order_is_decided_in_this_method": false}, "notes_on_the_results": {"notes": ["The plasma frequency is 1.18 eV in the ab plane and 2.85 along c, with a root mean square of 1.91.", "The resistivity times λ is 78.6 × 10⁻¹⁶ Ω m² in the ab plane and 19.7 along c, with a harmonic mean of 39.4.", "The mean plasma frequency is 1.40 eV for the majority spin and 1.29 eV for the minority spin, which add in squares. In these sums the two spins have 0.50 and 0.14 states per eV and atom, with root-mean-square velocities of 2.14 and 3.66 × 10⁵ m/s. With one relaxation time, the current's spin polarisation is 8%, in favour of the majority spin.", "The remaining notes are on the crystal's structure and ground state.", "The magnetic order is undecided, since a rougher run with opposed spins, which are slight within the atomic spheres, ended near or below parallel spins and wasn't followed up. DFT often gives a metal weak moments that the real one lacks, so this one's may not be real."]}, "run_times": {"this_property": ["r²SCAN single point with band energies, 3 runs (10 atoms, 300 k-points, spin-polarised): from 11 s (bands at 36 k-points) to 65 s (bands at 320 k-points) on 16 vCPUs, summing to 91 s.", "BoltzTraP2, band interpolation and Boltzmann transport, 2 runs (10 atoms, 10 bands): 4 s (80 irreducible k-points) and 5 s (36 irreducible k-points) on 4 vCPUs (AMD EPYC).", "Together these used 25 vCPU-minutes."]}}